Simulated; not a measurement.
{"formula": "BaMn2Se3", "space_group": "Cmcm", "property": "magnetocrystalline anisotropy and orbital moments", "method": {"name": "r²SCAN with spin–orbit coupling, in the projected form, by second variation, without the spins' canting", "program": "dft", "known_error": "On insulators with first-row d³ or high-spin d⁵ ions in our tests, it missed the measured anisotropy by up to 0.35 meV per magnetic atom. On eight of those in the DFT code, second variation missed by up to 0.13 meV, which was half of that crystal's measured value, and gave the wrong sign for one with a tiny anisotropy. r²SCAN has no unique form for spins that can tilt. On 60 random magnets with small cells, in the DFT code but with older PAW data and coarser k-meshes, the spin–orbit part in its multicollinear form, which we trust less, differed from the projected form's by a median of 21%, and had the other sign for 6."}, "notes": ["The anisotropy is for 0 K, and includes the dipolar energy. We haven't tested the orbital moments against measurements.", "The remaining notes are on the crystal's structure and ground state.", "Without a U, the gap in r²SCAN+rVV10 of a compound with moments on an open d shell can be several times too narrow.", "r²SCAN+rVV10 can choose the wrong magnetic order, or give one to a crystal that really has none."], "caution": "Some of these results are doubtful; see the notes after them.", "values": {"anisotropy_constant_MJ_per_m3": 0.055, "anisotropy_energy_meV_per_magnetic_atom": 0.025, "easy_axis": "b", "hard_axis": "c", "direction_is_clear_of_the_known_error": false, "orbital_moments_μB": {"spins along b": {"Mn1": 0.013, "Mn2": 0.015}, "spins along a": {"Mn1": 0.013, "Mn2": 0.019}}}, "structure": {"cell": {"a": 4.179, "b": 14.121, "c": 10.056}, "sites": [["Ba", "4c", 0, 0.2489, 0.25], ["Mn", "4a", 0, 0, 0], ["Mn", "4c", 0, 0.5276, 0.25], ["Se", "4c", 0, 0.9291, 0.25], ["Se", "8f", 0, 0.3706, 0.5515]], "relaxed_in": "r²SCAN+rVV10", "starting_structure": "a calculated one from the Open Quantum Materials Database"}, "ground_state": {"method": "r²SCAN+rVV10", "program": "dft", "energy_above_hull_meV_per_atom": 26, "magnetic_order": "antiferromagnetic", "kind_of_order_is_decided_in_this_method": false}, "notes_on_the_results": {"notes": ["In the calculated order, spins are opposed in all of the Mn1–Mn2 pairs at 3.29 Å and in none of the Mn1–Mn1 pairs at 4.18 Å. An element's sites are numbered as they come in the structure. The real crystal's pattern can be another.", "Spin–orbit coupling is added to the collinear state by second variation. In r²SCAN the spin moments within atomic spheres are Mn1 ±4.41, Mn2 ±4.10 μB. Without spin–orbit coupling, and on a rough k-mesh, the gap is about 1.3 eV.", "The easiest direction comes out as b. Spins along a cost 0.0253 meV per magnetic atom more, and along c, the hardest, 0.1994. The barrier between the first two is K = 0.055 MJ/m³. K is less than semilocal functionals usually miss by in an insulator, so which direction is easier isn't settled.", "In meV per magnetic atom, the energy along a less that along b is made of −0.0058 from spin–orbit coupling in second variation and +0.0311 from the dipolar fields between the atoms (without a sample's shape). Half the change in each element's spin–orbit energy is Ba +0.0002, Mn +0.0171, Se −0.0223. That splits what two elements cause together equally between them, and would add up to the first part if second order were exact.", "Orbital moments are means over a site's atoms, projected on orthogonalised (Löwdin) atomic orbitals, in second variation, and positive where parallel to the atom's spin.", "The elements' parts nearly cancel, so second variation may be far off a self-consistent result.", "The dipolar part is summed over the spin density of the run without spin–orbit coupling. It leaves out each atom's field on itself, taking an atom to be all the points that lie nearest to it. With touching spheres as the atoms, it would be +0.0318 meV per magnetic atom, in place of +0.0311.", "In its projected form, r²SCAN sees the spin density only along the direction that is being tested, so a tilt of the spins away from that direction has no exchange field. Symmetry lets the spins cant when they lie along some of these directions. The projected form leaves out the energy of that canting, which can exceed the whole anisotropy, and reverse its sign. Second variation in the multicollinear form, which includes canting but can also give an ion a false anisotropy, above all one of spin ½, would make the whole energy along a less that along b +0.0304 meV per magnetic atom, in place of +0.0253.", "The finest k-mesh has 192 points, with a smearing of 0.05 eV. The directions are compared by their free energies at that smearing. The PAW data and the cutoff, of 528 eV, are the defaults of the DFT code."]}, "run_times": {"this_property": ["r²SCAN single point (24 atoms, 24 k-points, spin-polarised): 14 s on 8 vCPUs (Intel Xeon).", "NumPy and SciPy, dipolar sum over the spin density: 11 s on 8 vCPUs (Intel Xeon).", "r²SCAN single point with force-theorem magnetic anisotropy, continued from the converged state, 3 runs (24 atoms, 24 k-points, spin-polarised): from 84 s to 5.2 min (192-point k-mesh for the non-self-consistent bands) on 8 vCPUs (Intel Xeon), summing to 11 min.", "Together these used 92 vCPU-minutes."]}}